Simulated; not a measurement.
{"formula": "Fr2NpO2Br4", "space_group": "P2_1/c", "property": "Mössbauer parameters", "of": {"nucleus": "237Np"}, "method": {"name": "r²SCAN", "program": "dft", "known_error": "In our tests its isomer shifts missed 6 measured ones by 6 mm/s on average, of a range of 92."}, "notes": ["The parameters are for atoms at rest. They are calculated with harder PAW data than usual. Velocities are for the γ ray of 59.54 keV. They are calculated without the U, on the structure and in the magnetic order that r²SCAN+U gave. The coupling is eQVzz, for the ground level's tabulated quadrupole moment Q of +3886 mb (Stone, IAEA, INDC(NDS)-0833, 2021).", "The isomer shift is against NpAl₂, from the density at the nucleus by a straight line that is fitted to the measured shifts of 6 sites. So few sites, of which only one is in a metal, make the known error itself unsure. The one of Np(VI) was missed by 16 mm/s when it was left out of the fit. We haven't compared this nucleus's calculated couplings with measured ones.", "Spin–orbit coupling is left out, which can move the gradients at and beside Np. In our tests it moved some heavy elements' by next to nothing, and Bi's in Bi₂Se₃ by over half.", "The gradients are those of the magnetic state, whose order, uneven filling of the orbitals or slight distortion can give a site a gradient or an asymmetry that the structure's symmetry forbids.", "The remaining notes are on the crystal's structure and ground state.", "Nearly all the compounds of Fr from which the hull is built are copies of like elements' compounds, so a missing competing phase is likelier than usual.", "The ground state's moments on neptunium are the spins alone, without the orbital moments that spin–orbit coupling brings. The real moments on neptunium, and their order, may be quite different, or they may vanish.", "With spin–orbit coupling a gap in r²SCAN+U is usually too narrow, so it needn't be nearer the real one than the gap without.", "r²SCAN+U can choose the wrong magnetic order, or give one to a crystal that really has none."], "caution": "The crystal's structure or ground state is in some doubt; see the notes after the results.", "values": {"sites": {"Np": {"isomer_shift_mm_per_s": -42, "quadrupole_coupling_mm_per_s": null}}}, "structure": {"cell": {"a": 6.602, "b": 9.966, "c": 10.144, "beta": 105.02}, "sites": [["Fr", "4e", 0.3197, 0.117, 0.6623], ["Np", "2a", 0, 0, 0], ["O", "4e", 0.2002, 0.0979, 0.964], ["Br", "4e", 0.1596, 0.0565, 0.2806], ["Br", "4e", 0.2532, 0.7312, 0.5247]], "relaxed_in": "r²SCAN+U (U = 1 eV on Np)", "starting_structure": "a guess, made by putting other elements into another crystal's structure, with its cell estimated from like compounds, by learned potentials and a fit to DFT's volumes"}, "ground_state": {"method": "r²SCAN+U", "program": "dft", "energy_above_hull_meV_per_atom": 17, "magnetic_order": "antiferromagnetic", "kind_of_order_is_decided_in_this_method": false}, "notes_on_the_results": {"notes": ["At Np the calculation gives a quadrupole coupling eQVzz of +162.20 mm/s, from Vzz = +82.9 towards a neighbouring O and η = 0.03, with Vzz in 10²¹ V/m².", "No quadrupole coupling is given as a value, since the f shell may be partly filled, and this calculation can't be relied on for which of its orbitals are filled.", "No hyperfine field is given, since at Np it usually comes mostly from the 5f electrons' orbital moment, which needs spin–orbit coupling.", "The remaining notes are on the crystal's structure and ground state.", "The magnetic order is undecided, since the lowest states are too close to rank with confidence.", "The gap depends on the order: in r²SCAN+U and on the same k-points, another state, with a net moment of 1.0 μB per formula unit, has a gap that is 0.05 eV narrower.", "The electrons with a U may settle in several states, and this is the lowest that a search found in this cell."]}, "run_times": {"this_property": ["r²SCAN single point, 2 runs (18 atoms, spin-polarised): 36 s (20 k-points) and 68 s (60 k-points) on 16 vCPUs (Intel Xeon).", "r²SCAN single point with electric field gradients (18 atoms, 60 k-points, spin-polarised, 800 eV cutoff): 8.1 min on 16 vCPUs (Intel Xeon).", "Together these used 2.6 vCPU-hours."]}}